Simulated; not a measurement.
{"formula": "Mn2(HPO3)F2", "space_group": "Pnma", "property": "band gap and magnetic moments under pressure", "method": {"name": "r²SCAN+U (U = 1.7 eV on Mn), from cells of slightly less and more volume with the shape and atoms relaxed, at 0 K", "program": "dft", "known_error": "In our tests of r²SCAN on nine mostly stiff crystals without moments, the gap's dE/d ln V was on average 1.0 eV from the measured one and its dE/dP 7 meV per GPa, though a soft crystal's error per GPa can be many times that, and those tests say nothing of a magnet's slopes."}, "notes": ["The remaining notes are on the crystal's structure and ground state.", "In our tests on oxides of divalent Mn or Ni, the gap in r²SCAN with a U was mostly too narrow, by up to 1.8 eV.", "r²SCAN+U can choose the wrong magnetic order, or give one to a crystal that really has none."], "structure": {"cell": {"a": 7.586, "b": 10.234, "c": 5.53}, "sites": [["Mn", "8d", 0.0978, 0.0616, 0.2508], ["H", "4c", 0.2632, 0.25, 0.6865], ["P", "4c", 0.3356, 0.25, 0.9179], ["O", "4c", 0.1819, 0.25, 0.1012], ["O", "8d", 0.0518, 0.6265, 0.4419], ["F", "8d", 0.1547, 0.5453, 0.9277]], "relaxed_in": "r²SCAN+U (U = 1.7 eV on Mn)", "starting_structure": "a measured one from the Crystallography Open Database"}, "values": {"gap_slope_with_pressure_meV_per_GPa": 20.6, "gap_slope_with_log_volume_eV": -1.3, "least_direct_gap_slope_with_log_volume_eV": -1.26, "log_moment_slope_with_log_volume": 0.04, "hydrostatic_bulk_modulus_GPa": 62.8}, "ground_state": {"method": "r²SCAN+U", "program": "dft", "energy_above_hull_meV_per_atom": 0, "band_gap_eV": 4.8, "magnetic_order": "antiferromagnetic"}, "notes_on_the_results": {"notes": ["With 2% less and more volume (steps of 0.02 in ln V), and the shape and atoms relaxed, in the same magnetic order, the pressure changes by +1.31 and −1.20 GPa, which is a bulk modulus of 62.8 GPa. Each 1% of volume changes a by 0.30%, b by 0.19% and c by 0.51%.", "The r²SCAN+U gap changes by +25 meV when squeezed and by −26 meV when stretched, so dE/d ln V is −1.30 eV and dE/dP is 20.6 meV per GPa.", "The least direct gap changes by +25 meV when squeezed and by −25 meV when stretched, so its dE/d ln V is −1.26 eV and its dE/dP is 20.1 meV per GPa.", "The integral of the spin density's size, which is 1.09 μB per atom, changes by −0.09% when squeezed and by +0.08% when stretched, so d ln m/d ln V is 0.04."]}, "run_times": {"this_property": ["r²SCAN+U relaxation in a fixed cell, 6 runs (36 atoms, 96 k-points, spin-polarised): from 45 s (2 steps) to 96 s (6 steps) on 16 vCPUs (AMD EPYC), summing to 7.2 min.", "r²SCAN+U single point with band energies, 3 runs (36 atoms, 96 k-points, spin-polarised): from 30 s (bands at 35 k-points) to 55 s (bands at 63 k-points) on 16 vCPUs (AMD EPYC), summing to 2.2 min.", "Together these used 2.5 vCPU-hours."]}}